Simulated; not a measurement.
{"subject": "Diffusion of V along the coincidence interface of Rh(111) with β-Si3N4(0001)", "series": ["Solutes and the host's own atoms diffusing along the coincidence interface of Rh(111) with β-Si3N4(0001), in which the moving element changes", "Diffusion of V along interfaces of Rh (fcc), in which the liner or cap changes"], "method": "Plane-wave PAW r²SCAN, at a cutoff of 510 eV, with no spin–orbit coupling, zero-point energy, tunnelling or entropy. The periodic cell has 293 sites and one defect, 13.4 Å from its images. Its size is fixed, as are the atoms at its second interface, 10.7 Å away through the Rh and 12.0 Å on the other side. The perfect crystal's cell has 108 sites, and meshes that are about as dense. A learned potential proposed the defect's forms and the hops between them, some of several atoms at once, from 4.4 Å into the Rh, where heights are negative, to 1.0 Å beyond the interface. The guest wasn't tried on the sites of the Si3N4 or inside that, where it may lie lower. An optimiser of ours then relaxed on r²SCAN's forces the forms that might be lowest, and the forms and saddles of the lowest routes, aiming at 0.03 eV/Å, on 2 k-points and with a Gaussian smearing of 0.25 eV. It passed by those of the host's hops that the potential, corrected by the case's DFT results, put about 0.3 eV or more under their route's top. For some lesser hop it found only a path that stays under the route's top, and no saddle. Hops in which atoms pass from site to site in a ring round the cell were left out. Each relaxed hop was traced from end to end, in steps that move no atom by more than about 1 Å, so a short one may have no points but its ends and its top. No frequencies were calculated. Each energy is a single point on 19 k-points, with a search for lower electronic states, extrapolated from a smearing of 0.15 eV. There the program solves a few k-points and interpolates to the rest, and the search's trials take a coarser mesh. The other methods are such single points on r²SCAN's deciding structures, on 19 k-points, scaled to their own volume of Rh: PBEsol (480 eV, lengths × 0.9943) and RPBE (480 eV, lengths × 1.0142). Lengths, charges and moments are r²SCAN's. A route is a chain of hops that carries V on without end, at least partly along the named direction, and its migration barrier is its highest point over that defect's lowest form. A guest and its vacancy or extra atom travel together, within about half the cell's width, so routes on which they part are left out. Each activation energy counts from the lowest state in its own cell, so where the interface binds the mover it can have a higher one than the crystal and still carry more. An activation energy adds the cost of forming that defect from the lowest state of V in the same cell, with the host's atoms taken from or given to the perfect crystal.", "known_errors": "In random cases without a gap, a second search, twice as hard and on another potential, changed the easiest direction's value by 0.03 eV on average (2% of the mean value), and by over 0.1 eV in 4 of 32, and the other direction's by 0.02 eV on average (1% of the mean value), and by over 0.1 eV in 3 of 32. In tests, mostly of metals' grain boundaries, a new search in a cell of about twice the area changed the easiest direction's value by 0.15 eV on average (8% of the mean value), and by over 0.1 eV in 7 of 12, and the other direction's by 0.13 eV on average (6% of the mean value), and by over 0.1 eV in 3 of 11. One ordered boundary or interface at 0 K isn't a real one, which is more disordered and has many routes.", "lab_check": "This sort missed its lab check, of activation energies along wires' interfaces. Differences between liners or caps were off by 0.39 eV, or 128% of their measured size. Real liners and caps are often amorphous, and ours are crystals.", "clean_interface": {"method": "r²SCAN", "surface_cells_of_wire_and_partner": [25, 3], "angle_between_their_shortest_lattice_vectors_deg": 30.0, "wire_strain_percent": 0, "partner_principal_strains_percent": [2.0, 2.0], "wire_thickness_A": 10.7, "partner_thickness_A": 12.0, "wire_atoms_in_a_full_layer": 25, "wire_atoms_added_at_the_interface": 0, "wires_outer_layers": [{"atoms": 25, "spacing_from_the_partners_first_layer_A": 1.95}], "pairs_across_the_interface": {"Rh-N": {"shortest_A": 2.08, "within_2.56_A": {"pairs_per_nm2": 11.5, "mean_A": 2.2}}, "Rh-Si": {"shortest_A": 2.26, "within_3.04_A": {"pairs_per_nm2": 19.2, "mean_A": 2.67}}}, "work_of_separation_J_m2": 2.5, "work_of_parting_one_layer_within_the_wire_J_m2": 3.88, "found_by": "learned potentials' searches over translations and the number of the wire's atoms, with the lowest forms relaxed in r²SCAN. The orientation and termination were chosen, and the interface was kept sharp."}, "in_the_perfect_crystal": [{"defect": "V on a site", "searched": {"PET-MAD": {"starts": 5, "forms": 1}, "r²SCAN": {"forms": 1}}, "forms": [{"form": "A", "V": {"neighbours_A": {"Rh": [2.65, 2.65, 2.65, 2.65, 2.65, 2.65, 2.65, 2.65, 2.65, 2.65, 2.65, 2.65]}, "next_atom_beyond_those_A": 3.8, "Voronoi_volume_A3": 13.2, "from_the_nearest_Rh_site_A": 0.0, "Bader_charge_e": 1.3, "moment_muB": 0.0}, "over_the_lowest_form_eV": {"r²SCAN": 0.0}}], "lowest_form_over_the_lowest_state_of_V_here_eV": {"r²SCAN": 0.0, "PBEsol": 0.0, "RPBE": 0.0}}, {"defect": "V in place of Rh, with one Rh vacancy", "searched": {"PET-MAD": {"starts": 20, "forms": 4, "paths": 11}, "r²SCAN": {"forms": 2, "paths": 2}}, "forms": [{"form": "A", "V": {"neighbours_A": {"Rh": [2.62, 2.62, 2.62, 2.63, 2.64, 2.66, 2.66, 2.68, 2.68, 2.68, 2.68, 2.73]}, "next_atom_beyond_those_A": 3.76, "Voronoi_volume_A3": 13.3, "from_the_nearest_Rh_site_A": 0.06, "Bader_charge_e": 1.31, "moment_muB": 0.0}, "emptiest_Rh_site_before_it_was_emptied": {"neighbours_A": {"Rh": [2.69, 2.69, 2.69, 2.69, 2.69, 2.69, 2.69, 2.69, 2.69, 2.69, 2.69, 2.69]}, "next_atom_beyond_those_A": 3.8, "Voronoi_volume_A3": 13.7}, "nearest_atom_to_that_site_now_A": 2.64, "V_to_that_A": 5.32, "over_the_lowest_form_eV": {"r²SCAN": 0.0}}, {"form": "B", "V": {"neighbours_A": {"Rh": [2.6, 2.6, 2.6, 2.6, 2.65, 2.65, 2.67, 2.67, 2.68, 2.68, 2.68]}, "next_atom_beyond_those_A": 3.74, "Voronoi_volume_A3": 14.0, "from_the_nearest_Rh_site_A": 0.04, "Bader_charge_e": 1.29, "moment_muB": 0.0}, "emptiest_Rh_site_before_it_was_emptied": {"neighbours_A": {"Rh": [2.69, 2.69, 2.69, 2.69, 2.69, 2.69, 2.69, 2.69, 2.69, 2.69, 2.69, 2.69]}, "next_atom_beyond_those_A": 3.8, "Voronoi_volume_A3": 13.7}, "nearest_atom_to_that_site_now_A": 2.61, "V_to_that_A": 2.65, "over_the_lowest_form_eV": {"r²SCAN": 0.18}}], "lowest_form_over_the_lowest_state_of_V_here_eV": {"r²SCAN": 1.75, "PBEsol": 1.99, "RPBE": 1.64}, "main_hops": [{"hop": 1, "between_forms": ["B", "B"], "atoms_that_move_A": [["V", 2.61]], "V_at_the_top": {"neighbours_A": {"Rh": [2.36, 2.36, 2.37, 2.37]}, "next_atom_beyond_those_A": 2.9, "Voronoi_volume_A3": 16.5, "Bader_charge_e": 1.31, "moment_muB": 0.0}, "top_over_its_two_ends_eV": {"r²SCAN": [1.46, 1.46]}, "top_over_the_lowest_form_eV": {"r²SCAN": 1.64}}, {"hop": 2, "between_forms": ["B", "B"], "atoms_that_move_A": [["Rh", 2.54]], "Rh_at_the_top": {"neighbours_A": {"V": [2.27], "Rh": [2.47, 2.49, 2.64, 2.75, 2.75]}, "next_atom_beyond_those_A": 3.12, "Voronoi_volume_A3": 17.1, "Bader_charge_e": -0.1, "moment_muB": -0.0}, "top_over_its_two_ends_eV": {"r²SCAN": [1.59, 1.59]}, "top_over_the_lowest_form_eV": {"r²SCAN": 1.78}}], "lowest_route_in_any_direction": {"hops_in_a_repeat": 4, "repeat_A": 2.69, "highest_hop": 2, "migration_barrier_eV": {"r²SCAN": 1.78, "PBEsol": 1.92, "RPBE": 1.65}}}, {"defect": "V as an interstitial, or on a site beside an interstitial Rh atom", "not_calculated": "The learned potential put this defect's forms, and any routes that it found, over 1 eV above another's."}], "at_the_interface": [{"defect": "V on a site", "searched": {"PET-MAD": {"starts": 34, "forms": 18}, "r²SCAN": {"forms": 8}}, "forms": [{"form": "A", "V": {"height_A": -3.08, "neighbours_A": {"Rh": [2.53, 2.53, 2.54, 2.61, 2.62, 2.64, 2.67, 2.68, 2.7, 2.74, 2.78, 2.82]}, "next_atom_beyond_those_A": 3.72, "Voronoi_volume_A3": 13.2, "from_the_nearest_Rh_site_A": 0.09, "Bader_charge_e": 1.31, "moment_muB": 0.0}, "over_the_lowest_form_eV": {"r²SCAN": 0.0}}, {"form": "B", "V": {"height_A": -3.22, "neighbours_A": {"Rh": [2.62, 2.63, 2.63, 2.64, 2.64, 2.65, 2.65, 2.65, 2.65, 2.68, 2.68, 2.69]}, "next_atom_beyond_those_A": 3.75, "Voronoi_volume_A3": 13.2, "from_the_nearest_Rh_site_A": 0.01, "Bader_charge_e": 1.32, "moment_muB": -0.0}, "over_the_lowest_form_eV": {"r²SCAN": 0.0}}, {"form": "C", "V": {"height_A": -0.96, "neighbours_A": {"N": [1.92]}, "next_atom_beyond_those_A": 2.5, "Voronoi_volume_A3": 12.1, "from_the_nearest_Rh_site_A": 0.14, "Bader_charge_e": 1.38, "moment_muB": 0.0}, "over_the_lowest_form_eV": {"r²SCAN": 0.02}}], "lowest_form_over_the_lowest_state_of_V_here_eV": {"r²SCAN": 0.0, "PBEsol": 0.0, "RPBE": 0.0}}, {"defect": "V in place of Rh, with one Rh vacancy", "searched": {"PET-MAD": {"starts": 292, "forms": 278, "paths": 272}, "r²SCAN": {"forms": 22, "paths": 17, "further_tops_looked_at": 2}}, "forms": [{"form": "A", "V": {"height_A": -0.82, "neighbours_A": {"N": [1.91]}, "next_atom_beyond_those_A": 2.53, "Voronoi_volume_A3": 13.1, "from_the_nearest_Rh_site_A": 0.14, "Bader_charge_e": 1.44, "moment_muB": 0.0}, "emptiest_Rh_site_before_it_was_emptied": {"height_A": -1.06, "neighbours_A": {"N": [2.18], "Si": [2.34]}, "next_atom_beyond_those_A": 2.64, "Voronoi_volume_A3": 13.1}, "nearest_atom_to_that_site_now_A": 2.06, "V_to_that_A": 4.33, "over_the_lowest_form_eV": {"r²SCAN": 0.0}}, {"form": "B", "V": {"height_A": -3.06, "neighbours_A": {"Rh": [2.49, 2.53, 2.53, 2.6, 2.62, 2.63, 2.67, 2.67, 2.71, 2.76, 2.8, 2.81]}, "next_atom_beyond_those_A": 3.71, "Voronoi_volume_A3": 13.1, "from_the_nearest_Rh_site_A": 0.13, "Bader_charge_e": 1.31, "moment_muB": -0.0}, "emptiest_Rh_site_before_it_was_emptied": {"height_A": -1.06, "neighbours_A": {"N": [2.18], "Si": [2.34]}, "next_atom_beyond_those_A": 2.64, "Voronoi_volume_A3": 13.1}, "nearest_atom_to_that_site_now_A": 2.07, "V_to_that_A": 4.54, "over_the_lowest_form_eV": {"r²SCAN": 0.0}}, {"form": "C", "V": {"height_A": -3.08, "neighbours_A": {"Rh": [2.49, 2.64, 2.64, 2.65, 2.65, 2.66, 2.67, 2.67, 2.67, 2.7, 2.71, 2.75]}, "next_atom_beyond_those_A": 3.68, "Voronoi_volume_A3": 13.3, "from_the_nearest_Rh_site_A": 0.12, "Bader_charge_e": 1.32, "moment_muB": 0.0}, "emptiest_Rh_site_before_it_was_emptied": {"height_A": -1.06, "neighbours_A": {"N": [2.18], "Si": [2.34]}, "next_atom_beyond_those_A": 2.64, "Voronoi_volume_A3": 13.1}, "nearest_atom_to_that_site_now_A": 2.1, "V_to_that_A": 4.41, "over_the_lowest_form_eV": {"r²SCAN": 0.1}}, {"form": "D", "V": {"height_A": -1.04, "neighbours_A": {"Rh": [2.38, 2.38, 2.56, 2.58, 2.59, 2.59, 2.64, 2.94], "N": [2.47], "Si": [2.77]}, "next_atom_beyond_those_A": 3.3, "Voronoi_volume_A3": 14.0, "from_the_nearest_Rh_site_A": 0.23, "Bader_charge_e": 1.33, "moment_muB": 0.0}, "emptiest_Rh_site_before_it_was_emptied": {"height_A": -1.0, "neighbours_A": {"N": [2.08], "Si": [2.4], "Rh": [2.61, 2.62, 2.64, 2.64, 2.66, 2.71, 2.72, 2.73, 2.85]}, "next_atom_beyond_those_A": 3.29, "Voronoi_volume_A3": 12.8}, "nearest_atom_to_that_site_now_A": 1.91, "V_to_that_A": 2.63, "over_the_lowest_form_eV": {"r²SCAN": 0.33}}, {"form": "E", "V": {"height_A": -1.12, "neighbours_A": {"N": [2.41], "Rh": [2.49, 2.5, 2.5, 2.54, 2.61, 2.64, 2.66, 2.88], "Si": [2.73]}, "next_atom_beyond_those_A": 3.56, "Voronoi_volume_A3": 15.1, "from_the_nearest_Rh_site_A": 0.26, "Bader_charge_e": 1.3, "moment_muB": -0.0}, "emptiest_Rh_site_before_it_was_emptied": {"height_A": -0.85, "neighbours_A": {"N": [2.11]}, "next_atom_beyond_those_A": 2.63, "Voronoi_volume_A3": 14.3}, "nearest_atom_to_that_site_now_A": 2.22, "V_to_that_A": 2.68, "over_the_lowest_form_eV": {"r²SCAN": 1.55}}, {"form": "F", "V": {"height_A": 0.04, "neighbours_A": {"N": [2.0, 2.07], "Rh": [2.17, 2.26], "Si": [2.52]}, "next_atom_beyond_those_A": 3.03, "Voronoi_volume_A3": 14.4, "from_the_nearest_Rh_site_A": 1.59, "Bader_charge_e": 1.48, "moment_muB": 0.0}, "emptiest_Rh_site_before_it_was_emptied": {"height_A": -0.85, "neighbours_A": {"N": [2.11]}, "next_atom_beyond_those_A": 2.63, "Voronoi_volume_A3": 14.3}, "nearest_atom_to_that_site_now_A": 1.85, "V_to_that_A": 1.85, "host_atoms_well_off_their_sites": 1, "over_the_lowest_form_eV": {"r²SCAN": 1.65}}], "lowest_form_over_the_lowest_state_of_V_here_eV": {"r²SCAN": 0.68, "PBEsol": 0.68, "RPBE": 0.69}, "main_hops": [{"hop": 1, "between_forms": ["F", "one that isn't listed"], "atoms_that_move_A": [["V", 1.87]], "V_at_the_top": {"height_A": -0.34, "neighbours_A": {"N": [2.0], "Rh": [2.21, 2.31]}, "next_atom_beyond_those_A": 2.62, "Voronoi_volume_A3": 16.2, "Bader_charge_e": 1.42, "moment_muB": 1.1}, "top_over_the_lowest_form_eV": {"r²SCAN": 1.91}}, {"hop": 2, "between_forms": ["E", "F"], "atoms_that_move_A": [["V", 1.66]], "V_at_the_top": {"height_A": -0.44, "neighbours_A": {"N": [2.12], "Rh": [2.32, 2.34]}, "next_atom_beyond_those_A": 2.71, "Voronoi_volume_A3": 16.1, "Bader_charge_e": 1.38, "moment_muB": 1.34}, "top_over_its_two_ends_eV": {"r²SCAN": [0.38, 0.27]}, "top_over_the_lowest_form_eV": {"r²SCAN": 1.93}}, {"hop": 3, "between_forms": ["D", "E"], "atoms_that_move_A": [["Rh", 2.43]], "Rh_at_the_top": {"height_A": -1.13, "neighbours_A": {"V": [2.33], "Si": [2.35], "Rh": [2.48, 2.63, 2.68, 2.73, 2.83], "N": [2.75]}, "next_atom_beyond_those_A": 3.38, "Voronoi_volume_A3": 16.4, "Bader_charge_e": -0.34, "moment_muB": -0.0}, "top_over_its_two_ends_eV": {"r²SCAN": [1.61, 0.39]}, "top_over_the_lowest_form_eV": {"r²SCAN": 1.94}}], "lowest_route_along_[-101]": {"hops_in_a_repeat": 29, "repeat_A": {"[-101]": 13.44, "[1-21]": 0.0}, "highest_hop": 3, "migration_barrier_eV": {"r²SCAN": 1.94, "PBEsol": 2.17, "RPBE": 1.94}}, "lowest_route_along_[1-21]": {"hops_in_a_repeat": 29, "repeat_A": {"[-101]": 6.72, "[1-21]": 11.64}, "highest_hop": 3, "migration_barrier_eV": {"r²SCAN": 1.94, "PBEsol": 2.17, "RPBE": 1.94}}}, {"defect": "V as an interstitial, or on a site beside an interstitial Rh atom", "searched": {"PET-MAD": {"starts": 274, "forms": 79, "paths": 522}, "r²SCAN": {"forms": 7, "paths": 5, "further_tops_looked_at": 4}}, "forms": [{"form": "A", "V": {"height_A": 0.26, "neighbours_A": {"N": [1.94, 2.09], "Rh": [2.1, 2.14]}, "next_atom_beyond_those_A": 2.56, "Voronoi_volume_A3": 11.5, "from_the_nearest_Rh_site_A": 1.8, "Bader_charge_e": 1.41, "moment_muB": 0.0}, "over_the_lowest_form_eV": {"r²SCAN": 0.0}}, {"form": "B", "V": {"height_A": 1.0, "neighbours_A": {"N": [2.1, 2.1, 2.3, 2.57], "Rh": [2.34, 2.61], "Si": [2.57, 2.62]}, "next_atom_beyond_those_A": 2.74, "Voronoi_volume_A3": 12.7, "from_the_nearest_Rh_site_A": 2.11, "Bader_charge_e": 1.5, "moment_muB": 1.17}, "over_the_lowest_form_eV": {"r²SCAN": 0.08}}, {"form": "C", "V": {"height_A": 0.53, "neighbours_A": {"N": [2.0, 2.03, 2.09], "Rh": [2.26, 2.27], "Si": [2.43]}, "next_atom_beyond_those_A": 2.65, "Voronoi_volume_A3": 10.5, "from_the_nearest_Rh_site_A": 1.97, "Bader_charge_e": 1.49, "moment_muB": 0.0}, "over_the_lowest_form_eV": {"r²SCAN": 0.92}}], "lowest_form_over_the_lowest_state_of_V_here_eV": {"r²SCAN": 0.78, "PBEsol": 0.97, "RPBE": 0.87}, "main_hops": [{"hop": 1, "between_forms": ["C", "B"], "atoms_that_move_A": [["V", 3.41]], "V_at_the_top": {"height_A": 0.11, "neighbours_A": {"N": [1.78], "Rh": [2.03]}, "next_atom_beyond_those_A": 2.31, "Voronoi_volume_A3": 12.2, "Bader_charge_e": 1.34, "moment_muB": 0.0}, "top_over_its_two_ends_eV": {"r²SCAN": [1.77, 2.61]}, "top_over_the_lowest_form_eV": {"r²SCAN": 2.7}}], "lowest_route_along_[-101]": {"hops_in_a_repeat": 8, "repeat_A": {"[-101]": 13.44, "[1-21]": 0.0}, "highest_hop": 1, "migration_barrier_eV": {"r²SCAN": 2.7, "PBEsol": 2.91, "RPBE": 2.32}}, "lowest_route_along_[1-21]": {"hops_in_a_repeat": 8, "repeat_A": {"[-101]": 6.72, "[1-21]": 11.64}, "highest_hop": 1, "migration_barrier_eV": {"r²SCAN": 2.7, "PBEsol": 2.91, "RPBE": 2.32}}}], "result": {"in the perfect crystal": {"carried_in_r²SCAN_by": "V in place of Rh, with one Rh vacancy", "activation_energy_eV": {"r²SCAN": 3.53, "PBEsol": 3.91, "RPBE": 3.29}}, "along [-101]": {"carried_in_r²SCAN_by": "V in place of Rh, with one Rh vacancy", "activation_energy_eV": {"r²SCAN": 2.61, "PBEsol": 2.85, "RPBE": 2.62}}, "along [1-21]": {"carried_in_r²SCAN_by": "V in place of Rh, with one Rh vacancy", "activation_energy_eV": {"r²SCAN": 2.61, "PBEsol": 2.85, "RPBE": 2.62}}, "segregation_energy_eV_negative_if_bound": {"r²SCAN": -0.27, "PBEsol": -0.28, "RPBE": -0.27}, "easiest_top_over_the_lowest_state_in_the_perfect_crystal_eV": {"r²SCAN": 2.34, "PBEsol": 2.57, "RPBE": 2.36}, "easiest_direction_less_the_perfect_crystal_eV": {"r²SCAN": -0.92, "PBEsol": -1.06, "RPBE": -0.67}, "agreement": "The methods agree on the sign. In r²SCAN, PBEsol and RPBE the activation energy is lower along the interface. They span 0.39 eV, or 37% of the largest.", "with_the_segregation_energy_counted": {"about": "That difference plus the segregation energy is the change in the activation energy of the flux of V, while it's dilute and in equilibrium with the perfect crystal. A strongly bound one soon fills its sites, and then gains less.", "easiest_direction_less_the_perfect_crystal_eV": {"r²SCAN": -1.19, "PBEsol": -1.34, "RPBE": -0.93}, "agreement": "The methods agree on the sign. In r²SCAN, PBEsol and RPBE that flux has a lower activation energy along the interface. They span 0.41 eV, or 31% of the largest."}, "log10_rates": {"about": "The common logarithm of (kT/h) exp(−E/kT), per second, with that activation energy as E. The prefactor is assumed, and entropies and correlation are left out, so it may be off by a few powers of ten.", "at_100_C": {"easiest direction": {"r²SCAN": -22.4, "PBEsol": -25.6, "RPBE": -22.5, "spread": 3.2}, "perfect crystal": {"r²SCAN": -34.8, "PBEsol": -39.9, "RPBE": -31.5, "spread": 8.4}}, "at_400_C": {"easiest direction": {"r²SCAN": -6.4, "PBEsol": -8.2, "RPBE": -6.5, "spread": 1.8}, "perfect crystal": {"r²SCAN": -13.3, "PBEsol": -16.1, "RPBE": -11.5, "spread": 4.6}}}}, "structures": {"of": "V in place of Rh, with one Rh vacancy, at the interface, relaxed in r²SCAN", "cell_A": [[13.4368, 0.0, 0.0], [-6.7184, 11.6366, 0.0], [0.0, 0.0, 22.7301]], "interface_at_z_A": 11.37, "symbols": "Si Si Si N N N N Si Si Si N N N N Si Si Si N N N N Si Si Si N N N N Si Si Si N N N N Si Si Si N N N N Rh Rh Rh Rh Rh Rh Rh Rh Rh Rh Rh Rh Rh Rh Rh Rh Rh Rh Rh Rh Rh Rh Rh Rh Rh Si Si Si N N N N Si Si Si N N N N Si Si Si N N N N Si Si Si N N N N Si Si Si N N N N Si Si Si N N N N Si Si Si N N N N Si Si Si N N N N Si Si Si N N N N Si Si Si N N N N Si Si Si N N N N Si Si Si N N N N Si Si Si N N N N Si Si Si N N N N Si Si Si N N N N Si Si Si N N N N Si Si Si N N N N Si Si Si N N N N Rh Rh Rh Rh Rh Rh Rh Rh Rh Rh Rh Rh Rh Rh Rh Rh Rh Rh Rh Rh Rh Rh Rh Rh Rh Rh Rh Rh Rh Rh Rh Rh Rh Rh Rh Rh Rh Rh Rh Rh Rh Rh Rh Rh Rh Rh Rh Rh Rh Rh Rh Rh Rh Rh Rh Rh Rh Rh Rh Rh Rh Rh Rh Rh Rh Rh Rh Rh Rh Rh Rh Rh Rh Rh Rh Rh Rh Rh Rh Rh Rh Rh Rh Rh Rh Rh Rh Rh Rh Rh Rh Rh Rh Rh Rh Rh Rh Rh V", "lowest_form_A": [[5.54, 6.32, 21.01], [5.15, 9.35, 21.0], [2.75, 7.55, 20.96], [4.5, 7.74, 21.07], [11.21, 1.06, 20.9], [6.91, 1.42, 20.9], [2.03, 9.16, 20.9], [-1.2, 10.26, 21.0], [5.16, 1.6, 20.96], [-4.02, 11.43, 21.01], [-2.27, 11.63, 21.07], [4.49, 4.95, 20.89], [0.19, 5.29, 20.89], [2.04, 1.4, 20.89], [-1.2, 2.49, 20.96], [-1.53, 5.52, 21.01], [9.48, 3.67, 21.0], [-2.23, 3.91, 21.07], [-2.25, 8.87, 20.9], [6.88, 9.14, 20.9], [8.8, 5.27, 20.9], [7.87, 1.4, 22.33], [1.57, 10.0, 22.33], [10.71, 0.25, 22.33], [8.96, 0.0, 22.29], [2.17, 6.68, 22.28], [6.59, 6.1, 22.42], [4.6, 10.22, 22.42], [1.18, 5.32, 22.3], [1.52, 2.25, 22.3], [4.01, 4.08, 22.3], [2.24, 3.88, 22.2], [-4.73, 10.64, 22.42], [-0.17, 10.3, 22.42], [4.7, 2.54, 22.28], [7.78, 9.15, 22.37], [8.34, 6.04, 22.37], [-2.68, 8.09, 22.37], [-4.48, 7.76, 22.28], [9.01, 2.75, 22.42], [-0.16, 2.42, 22.28], [-1.86, 6.54, 22.42], [-5.71, 11.63, 1.37], [-0.47, 2.35, 1.54], [-1.8, 4.59, 1.66], [-3.11, 6.84, 1.65], [-4.36, 9.4, 1.65], [3.65, 0.03, 1.66], [2.27, 2.32, 1.72], [0.87, 4.64, 1.72], [-0.51, 6.89, 1.37], [-1.77, 9.26, 1.48], [-0.43, 11.61, 1.4], [4.92, 2.31, 1.54], [3.58, 4.69, 1.72], [2.26, 6.99, 1.54], [0.9, 9.22, 1.62], [8.96, 0.0, 1.68], [7.53, 2.38, 1.62], [6.22, 4.76, 1.37], [4.87, 7.02, 1.66], [3.6, 9.34, 1.4], [11.73, 0.05, 1.62], [10.27, 2.33, 1.4], [8.9, 4.66, 1.48], [7.47, 7.04, 1.65], [6.3, 9.36, 1.48], [5.64, 6.33, 12.3], [5.36, 9.46, 12.33], [2.91, 7.53, 12.43], [4.66, 7.82, 12.39], [11.35, 1.15, 12.38], [6.83, 1.3, 12.36], [2.22, 9.08, 12.4], [-1.03, 10.14, 12.3], [5.12, 1.53, 12.35], [-3.99, 11.34, 12.32], [-2.2, 11.48, 12.38], [4.47, 5.03, 12.26], [0.3, 5.54, 12.32], [2.12, 1.36, 12.3], [-0.96, 2.41, 12.32], [-1.44, 5.52, 12.28], [9.57, 3.51, 12.13], [11.38, 3.85, 12.18], [-2.05, 8.71, 12.24], [7.04, 9.16, 12.33], [8.79, 5.12, 12.16], [7.97, 1.4, 13.64], [1.64, 10.01, 13.7], [10.77, 0.22, 13.68], [9.03, -0.01, 13.61], [2.37, 6.68, 13.83], [6.6, 6.27, 13.73], [4.81, 10.27, 13.75], [1.29, 5.33, 13.72], [1.65, 2.28, 13.71], [4.02, 4.09, 13.66], [2.29, 3.89, 13.6], [-4.42, 10.54, 13.79], [-0.11, 10.15, 13.76], [4.69, 2.47, 13.74], [8.03, 9.1, 13.72], [8.34, 6.06, 13.61], [-2.64, 7.88, 13.66], [-4.38, 7.68, 13.6], [9.03, 2.8, 13.67], [-0.08, 2.48, 13.79], [-1.98, 6.29, 13.74], [5.59, 6.32, 15.16], [5.27, 9.37, 15.18], [2.82, 7.58, 15.23], [4.57, 7.75, 15.16], [11.26, 1.03, 15.16], [7.0, 1.44, 15.13], [2.09, 9.18, 15.19], [-1.14, 10.19, 15.17], [5.26, 1.61, 15.17], [-3.92, 11.43, 15.2], [4.55, -0.01, 15.15], [4.55, 4.9, 15.14], [0.28, 5.32, 15.16], [2.09, 1.4, 15.17], [-1.14, 2.44, 15.18], [-1.47, 5.46, 15.18], [9.51, 3.66, 15.12], [11.26, 3.85, 15.12], [-2.17, 8.76, 15.13], [7.02, 9.15, 15.16], [8.79, 5.26, 15.12], [7.97, 1.42, 16.58], [1.58, 10.03, 16.61], [10.75, 0.18, 16.59], [9.0, -0.0, 16.59], [2.28, 6.72, 16.64], [6.55, 6.3, 16.62], [4.77, 10.22, 16.62], [1.25, 5.3, 16.61], [1.58, 2.26, 16.6], [4.04, 4.06, 16.58], [2.29, 3.87, 16.58], [-4.44, 10.59, 16.64], [-0.18, 10.19, 16.62], [4.76, 2.46, 16.6], [7.97, 9.16, 16.61], [8.3, 6.12, 16.57], [-2.68, 7.93, 16.58], [-4.43, 7.74, 16.58], [9.0, 2.84, 16.59], [-0.17, 2.43, 16.62], [-1.96, 6.32, 16.61], [5.56, 6.33, 18.07], [5.22, 9.36, 18.07], [2.77, 7.57, 18.08], [4.52, 7.75, 18.09], [11.24, 1.02, 18.04], [6.98, 1.44, 18.03], [2.03, 9.17, 18.06], [-1.17, 10.21, 18.07], [5.22, 1.6, 18.05], [-3.96, 11.44, 18.09], [4.51, -0.01, 18.08], [4.53, 4.9, 18.03], [0.25, 5.32, 18.04], [2.03, 1.4, 18.05], [-1.17, 2.46, 18.06], [-1.5, 5.49, 18.08], [9.48, 3.68, 18.06], [-2.21, 3.87, 18.08], [-2.19, 8.78, 18.03], [6.97, 9.18, 18.05], [8.76, 5.28, 18.03], [7.94, 1.43, 19.48], [1.54, 10.03, 19.48], [10.72, 0.18, 19.48], [8.97, 0.0, 19.51], [2.25, 6.72, 19.5], [6.52, 6.31, 19.53], [4.72, 10.21, 19.52], [1.22, 5.3, 19.48], [1.54, 2.27, 19.48], [4.01, 4.07, 19.47], [2.26, 3.88, 19.49], [-4.49, 10.6, 19.54], [-0.21, 10.22, 19.53], [4.73, 2.46, 19.48], [7.92, 9.16, 19.5], [8.27, 6.14, 19.48], [-2.72, 7.96, 19.48], [-4.46, 7.75, 19.51], [8.98, 2.84, 19.51], [-0.21, 2.45, 19.5], [-1.99, 6.35, 19.52], [-4.5, 10.88, 3.79], [0.86, 1.53, 3.76], [-0.5, 3.85, 3.83], [-1.81, 6.2, 3.8], [-3.13, 8.52, 3.75], [-1.8, 10.87, 3.81], [3.6, 1.56, 3.83], [2.21, 3.88, 3.88], [0.85, 6.22, 3.78], [-0.47, 8.53, 3.82], [0.86, 10.86, 3.8], [6.26, 1.54, 3.69], [4.92, 3.88, 3.78], [3.53, 6.25, 3.82], [2.22, 8.56, 3.7], [3.56, 10.88, 3.83], [8.93, 1.57, 3.8], [7.57, 3.9, 3.81], [6.23, 6.2, 3.81], [4.87, 8.56, 3.8], [6.25, 10.87, 3.82], [11.59, 1.56, 3.69], [10.27, 3.87, 3.81], [8.9, 6.19, 3.74], [7.58, 8.58, 3.75], [-3.17, 10.09, 5.97], [2.18, 0.8, 5.95], [0.83, 3.11, 6.0], [-0.48, 5.44, 5.98], [-1.83, 7.76, 5.96], [-0.5, 10.09, 6.02], [4.91, 0.8, 6.0], [3.54, 3.09, 6.02], [2.19, 5.44, 6.03], [0.85, 7.77, 6.01], [2.17, 10.08, 5.96], [7.58, 0.8, 5.97], [6.23, 3.1, 5.99], [4.87, 5.42, 5.97], [3.51, 7.78, 5.98], [4.88, 10.08, 6.0], [10.26, 0.78, 5.98], [8.92, 3.13, 6.0], [7.55, 5.44, 5.98], [6.22, 7.78, 5.96], [-5.87, 10.1, 5.97], [12.92, 0.79, 5.98], [11.58, 3.09, 5.99], [10.24, 5.45, 5.96], [-4.53, 7.78, 5.88], [-1.88, 9.34, 8.18], [3.49, 0.04, 8.1], [2.15, 2.34, 8.18], [0.77, 4.68, 8.29], [-0.47, 7.0, 8.18], [0.78, 9.34, 8.24], [6.22, 0.06, 8.18], [4.85, 2.36, 8.29], [3.5, 4.65, 8.19], [2.17, 6.96, 8.27], [3.48, 9.29, 8.17], [8.89, 0.01, 8.18], [7.61, 2.39, 8.19], [6.21, 4.63, 8.16], [4.86, 6.96, 8.1], [6.2, 9.28, 8.18], [4.85, 11.58, 8.18], [10.25, 2.35, 8.22], [8.93, 4.69, 8.19], [7.61, 7.04, 8.12], [-4.53, 9.3, 8.15], [0.8, 0.03, 8.13], [-0.52, 2.29, 8.21], [-1.89, 4.66, 8.13], [-3.22, 7.03, 8.12], [-0.6, 8.49, 10.5], [-1.93, 11.07, 10.28], [3.46, 1.72, 10.56], [2.07, 3.87, 10.33], [2.0, 8.54, 10.41], [0.73, 10.88, 10.43], [6.34, 1.7, 10.36], [4.87, 4.0, 10.47], [3.24, 6.11, 10.58], [4.73, 8.39, 10.31], [3.44, 10.8, 10.34], [8.98, 1.74, 10.42], [7.66, 4.02, 10.51], [6.3, 6.24, 10.15], [7.54, 8.55, 10.46], [6.14, 10.78, 10.39], [11.52, 1.35, 10.34], [8.94, 6.27, 10.42], [-3.21, 8.6, 10.47], [-4.6, 10.86, 10.2], [0.79, 1.53, 10.64], [-0.73, 3.86, 10.32], [-1.9, 6.25, 10.18], [0.7, 6.13, 10.54]], "top_of_the_easiest_route_A": [[5.54, 6.32, 21.01], [5.15, 9.35, 21.0], [2.75, 7.55, 20.96], [4.5, 7.74, 21.07], [11.21, 1.06, 20.9], [6.91, 1.42, 20.9], [2.03, 9.16, 20.9], [-1.2, 10.26, 21.0], [5.16, 1.6, 20.96], [-4.02, 11.43, 21.01], [-2.27, 11.63, 21.07], [4.49, 4.95, 20.89], [0.19, 5.29, 20.89], [2.04, 1.4, 20.89], [-1.2, 2.49, 20.96], [-1.53, 5.52, 21.01], [9.48, 3.67, 21.0], [-2.23, 3.91, 21.07], [-2.25, 8.87, 20.9], [6.88, 9.14, 20.9], [8.8, 5.27, 20.9], [7.87, 1.4, 22.33], [1.57, 10.0, 22.33], [10.71, 0.25, 22.33], [8.96, 0.0, 22.29], [2.17, 6.68, 22.28], [6.59, 6.1, 22.42], [4.6, 10.22, 22.42], [1.18, 5.32, 22.3], [1.52, 2.25, 22.3], [4.01, 4.08, 22.3], [2.24, 3.88, 22.2], [-4.73, 10.64, 22.42], [-0.17, 10.3, 22.42], [4.7, 2.54, 22.28], [7.78, 9.15, 22.37], [8.34, 6.04, 22.37], [-2.68, 8.09, 22.37], [-4.48, 7.76, 22.28], [9.01, 2.75, 22.42], [-0.16, 2.42, 22.28], [-1.86, 6.54, 22.42], [-5.71, 11.63, 1.37], [-0.47, 2.35, 1.54], [-1.8, 4.59, 1.66], [-3.11, 6.84, 1.65], [-4.36, 9.4, 1.65], [3.65, 0.03, 1.66], [2.27, 2.32, 1.72], [0.87, 4.64, 1.72], [-0.51, 6.89, 1.37], [-1.77, 9.26, 1.48], [-0.43, 11.61, 1.4], [4.92, 2.31, 1.54], [3.58, 4.69, 1.72], [2.26, 6.99, 1.54], [0.9, 9.22, 1.62], [8.96, 0.0, 1.68], [7.53, 2.38, 1.62], [6.22, 4.76, 1.37], [4.87, 7.02, 1.66], [3.6, 9.34, 1.4], [11.73, 0.05, 1.62], [10.27, 2.33, 1.4], [8.9, 4.66, 1.48], [7.47, 7.04, 1.65], [6.3, 9.36, 1.48], [5.52, 6.44, 12.3], [5.14, 9.57, 12.3], [2.66, 7.72, 12.2], [4.46, 7.91, 12.32], [11.29, 1.26, 12.4], [6.76, 1.46, 12.41], [2.16, 9.46, 12.21], [-1.05, 10.26, 12.39], [5.08, 1.68, 12.34], [-4.02, 11.44, 12.31], [-2.23, 11.59, 12.38], [4.47, 5.05, 12.26], [0.06, 5.2, 12.33], [2.06, 1.43, 12.28], [-1.15, 2.65, 12.34], [-1.6, 5.57, 12.34], [9.29, 3.78, 12.32], [11.06, 3.96, 12.36], [-1.98, 8.76, 12.27], [6.88, 9.34, 12.27], [8.69, 5.39, 12.3], [7.86, 1.5, 13.69], [1.6, 10.18, 13.71], [10.71, 0.33, 13.7], [8.97, 0.15, 13.67], [2.15, 6.85, 13.65], [6.49, 6.45, 13.75], [4.69, 10.36, 13.77], [1.15, 5.37, 13.62], [1.56, 2.36, 13.68], [3.95, 4.16, 13.68], [2.23, 3.98, 13.59], [-4.5, 10.65, 13.77], [-0.14, 10.27, 13.84], [4.61, 2.54, 13.78], [7.91, 9.26, 13.68], [8.23, 6.27, 13.7], [-2.71, 8.01, 13.68], [-4.47, 7.87, 13.61], [8.86, 2.93, 13.75], [-0.17, 2.55, 13.78], [-2.07, 6.41, 13.78], [5.5, 6.41, 15.18], [5.18, 9.44, 15.17], [2.7, 7.65, 15.12], [4.46, 7.83, 15.13], [11.21, 1.11, 15.19], [6.92, 1.5, 15.18], [2.04, 9.27, 15.15], [-1.2, 10.27, 15.22], [5.18, 1.67, 15.18], [-3.99, 11.52, 15.19], [4.48, 0.06, 15.16], [4.47, 4.98, 15.15], [0.22, 5.4, 15.14], [2.01, 1.48, 15.15], [-1.19, 2.52, 15.19], [-1.53, 5.54, 15.18], [9.43, 3.77, 15.17], [11.19, 3.94, 15.15], [-2.23, 8.85, 15.16], [6.93, 9.25, 15.14], [8.71, 5.38, 15.15], [7.91, 1.48, 16.6], [1.54, 10.09, 16.6], [10.7, 0.24, 16.6], [8.95, 0.06, 16.6], [2.22, 6.79, 16.57], [6.48, 6.38, 16.63], [4.71, 10.27, 16.63], [1.2, 5.36, 16.57], [1.53, 2.32, 16.6], [3.98, 4.12, 16.59], [2.24, 3.94, 16.58], [-4.5, 10.66, 16.62], [-0.22, 10.24, 16.65], [4.7, 2.52, 16.63], [7.91, 9.23, 16.59], [8.24, 6.2, 16.6], [-2.74, 7.99, 16.6], [-4.49, 7.81, 16.59], [8.94, 2.91, 16.61], [-0.22, 2.5, 16.63], [-2.01, 6.39, 16.63], [5.52, 6.37, 18.08], [5.18, 9.4, 18.07], [2.73, 7.6, 18.04], [4.48, 7.79, 18.08], [11.21, 1.06, 18.06], [6.94, 1.48, 18.04], [2.0, 9.2, 18.04], [-1.2, 10.25, 18.09], [5.18, 1.64, 18.06], [-4.0, 11.47, 18.08], [4.47, 0.03, 18.09], [4.49, 4.94, 18.04], [0.22, 5.36, 18.03], [2.0, 1.44, 18.04], [-1.2, 2.5, 18.07], [-1.53, 5.53, 18.08], [9.45, 3.72, 18.07], [-2.24, 3.92, 18.09], [-2.23, 8.82, 18.05], [6.94, 9.23, 18.04], [8.72, 5.33, 18.04], [7.92, 1.44, 19.48], [1.52, 10.04, 19.48], [10.7, 0.2, 19.48], [8.96, 0.02, 19.51], [2.24, 6.75, 19.48], [6.51, 6.33, 19.53], [4.7, 10.23, 19.53], [1.2, 5.32, 19.47], [1.52, 2.28, 19.48], [3.99, 4.08, 19.47], [2.24, 3.9, 19.49], [-4.51, 10.62, 19.52], [-0.22, 10.23, 19.53], [4.7, 2.48, 19.5], [7.91, 9.19, 19.49], [8.26, 6.16, 19.5], [-2.74, 7.97, 19.49], [-4.48, 7.77, 19.51], [8.96, 2.86, 19.52], [-0.22, 2.47, 19.5], [-2.01, 6.37, 19.54], [-4.48, 10.86, 3.79], [0.88, 1.51, 3.77], [-0.48, 3.81, 3.82], [-1.78, 6.17, 3.79], [-3.1, 8.49, 3.76], [-1.76, 10.84, 3.81], [3.63, 1.52, 3.83], [2.24, 3.84, 3.88], [0.88, 6.2, 3.77], [-0.46, 8.49, 3.79], [0.88, 10.83, 3.8], [6.29, 1.5, 3.7], [4.95, 3.85, 3.76], [3.57, 6.22, 3.82], [2.26, 8.54, 3.68], [3.59, 10.83, 3.81], [8.95, 1.53, 3.81], [7.61, 3.86, 3.82], [6.26, 6.18, 3.79], [4.92, 8.53, 3.8], [6.27, 10.85, 3.82], [11.61, 1.52, 3.7], [10.29, 3.83, 3.8], [8.93, 6.16, 3.75], [7.61, 8.55, 3.76], [-3.14, 10.05, 5.95], [2.22, 0.75, 5.96], [0.87, 3.05, 6.01], [-0.43, 5.38, 5.95], [-1.78, 7.72, 5.98], [-0.46, 10.03, 6.02], [4.95, 0.73, 6.0], [3.6, 3.03, 6.03], [2.25, 5.38, 5.98], [0.9, 7.72, 5.94], [2.23, 10.04, 5.96], [7.62, 0.73, 5.99], [6.28, 3.03, 5.98], [4.94, 5.36, 5.94], [3.58, 7.73, 5.97], [4.94, 10.04, 6.0], [10.31, 0.72, 5.97], [8.97, 3.06, 6.0], [7.61, 5.38, 5.97], [6.28, 7.73, 5.96], [-5.82, 10.06, 5.98], [12.97, 0.74, 5.99], [11.63, 3.03, 5.99], [10.3, 5.39, 5.98], [-4.47, 7.72, 5.9], [-1.76, 9.25, 8.28], [3.54, -0.04, 8.1], [2.21, 2.27, 8.17], [0.91, 4.61, 8.17], [-0.39, 6.94, 8.16], [0.91, 9.26, 8.15], [6.3, -0.06, 8.21], [4.93, 2.26, 8.29], [3.61, 4.57, 8.16], [2.32, 6.86, 8.11], [3.56, 9.23, 8.15], [8.96, -0.1, 8.2], [7.65, 2.28, 8.2], [6.28, 4.56, 8.13], [4.95, 6.89, 8.08], [6.27, 9.22, 8.18], [4.91, 11.5, 8.27], [10.33, 2.22, 8.18], [9.0, 4.6, 8.19], [7.65, 6.95, 8.14], [-4.48, 9.23, 8.15], [0.84, -0.02, 8.15], [-0.46, 2.28, 8.29], [-1.73, 4.62, 8.11], [-3.18, 6.96, 8.12], [-1.88, 10.97, 10.28], [3.49, 1.67, 10.5], [2.24, 3.86, 10.28], [1.37, 7.72, 10.24], [0.76, 10.28, 10.75], [6.46, 1.45, 10.37], [5.02, 3.84, 10.58], [3.48, 6.0, 10.44], [4.77, 8.31, 10.23], [3.44, 10.57, 10.56], [9.0, 1.46, 10.32], [7.7, 3.8, 10.42], [6.32, 6.12, 10.19], [7.51, 8.44, 10.51], [6.25, 10.72, 10.49], [11.56, 1.29, 10.4], [10.48, 3.76, 10.3], [8.96, 6.17, 10.43], [-3.23, 8.55, 10.4], [-4.57, 10.8, 10.21], [0.87, 1.49, 10.54], [-0.23, 4.03, 10.56], [-1.84, 6.22, 10.18], [-0.84, 8.41, 10.53]]}, "run_times": ["search for forms and paths on the learned potential PET-MAD, 22 runs (107 to 294 atoms): 2 to 3,213 s each on 8 vCPUs (AMD EPYC, Intel Xeon).", "search for forms and paths on the learned potential PET-MAD, 2 runs (292 to 294 atoms): 13,326 to 20,142 s each on 16 vCPUs (AMD EPYC).", "force constants on the learned potential PET-MAD, from which DFT's optimiser starts, 29 runs (292 to 294 atoms): 93 to 635 s each on 8 vCPUs (AMD EPYC, Intel Xeon).", "r²SCAN relaxations of forms, paths and saddles in the DFT code, 33 runs (292 to 294 atoms): 22 to 373 s each on one H100.", "r²SCAN single point, with a search for lower electronic states, in the DFT code, 22 runs (107 to 294 atoms): 26 to 115 s each on one H100.", "PBEsol stresses of the perfect crystal, for its lattice, in the DFT code (1 atoms): 6 s on 16 vCPUs (AMD EPYC).", "PBEsol single point, with a search for lower electronic states, in the DFT code, 11 runs (107 to 294 atoms): 21 to 58 s each on one H100.", "RPBE stresses of the perfect crystal, for its lattice, in the DFT code (1 atoms): 5 s on 16 vCPUs (AMD EPYC).", "RPBE single point, with a search for lower electronic states, in the DFT code, 11 runs (107 to 294 atoms): 21 to 61 s each on one H100.", "r²SCAN single point, with a search for lower electronic states, in the DFT code (293 atoms): 112 s on one H200.", "PBEsol single point, with a search for lower electronic states, in the DFT code, 2 runs (108 to 293 atoms): 21 to 47 s each on one H200.", "RPBE single point, with a search for lower electronic states, in the DFT code, 2 runs (108 to 293 atoms): 22 to 56 s each on one H200.", "r²SCAN relaxations of forms, paths and saddles in the DFT code, 5 runs (107 to 108 atoms): 500 to 999 s each on 16 vCPUs (AMD EPYC 9755, Intel Xeon 6975P-C, Intel Xeon Platinum 8488C)."]}